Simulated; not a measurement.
{"formula": "CaCu4Al8", "space_group": "I4/mmm", "property": "vacancy", "of": {"defect": "Ca vacancy", "charge": 0}, "method": {"name": "r²SCAN supercell, relaxed in a fixed cell", "program": "dft", "known_error": "In 25 pure metals the vacancy's energy was 0.3 eV from the measured one on average and up to 1.1 eV off; no alloy or metallic compound was checked, and of magnetic compounds only two oxides, whose O vacancies were 0.3 and 0.9 eV too high."}, "notes": ["It is in a supercell of 52 atoms that repeats every 10.1 Å.", "In the compound the chemical potential of Ca is at most its element's, and wherever it is lower, the vacancy costs less by as much."], "values": {"formation_energy_with_its_atom_put_in_its_element_eV": 2.11, "the_same_with_no_atom_moved_eV": 2.36, "element_as": "fcc Ca (space group Fm-3m)", "change_of_net_moment_muB": 0.0}, "structure": {"cell": {"a": 8.775, "c": 5.097}, "sites": [["Ca", "2a", 0, 0, 0], ["Cu", "8f", 0.25, 0.25, 0.25], ["Al", "8i", 0.3482, 0, 0], ["Al", "8j", 0.2794, 0.5, 0]], "relaxed_in": "r²SCAN", "starting_structure": "a calculated one from the Materials Project"}, "ground_state": {"method": "r²SCAN", "program": "dft", "energy_above_hull_meV_per_atom": 0, "magnetic_order": "none"}, "notes_on_the_results": {"notes": ["Relaxing moves the nearest atoms: 12 Al by 0.01 to 0.15 Å inwards; 8 Cu by 0.02 Å outwards.", "A learned potential (PET-OMat) gave DFT its first guess, and found no other low minimum by pushing the atoms around this vacancy."]}, "run_times": {"this_property": ["The learned potential PET-OMat, relaxations of a supercell with a vacancy (51 atoms, 1 defect position): 27 s on 16 vCPUs (Intel Xeon).", "r²SCAN relaxation in a fixed cell, 2 runs (3×3×3 k-mesh, 4 steps): 31 s (51 atoms) and 54 s (52 atoms) on 4 vCPUs (Intel Xeon).", "r²SCAN single point, 6 runs: from 9 s (13 atoms, 108 k-points) to 2.9 min (51 atoms, 192 k-points) on 4 vCPUs (Intel Xeon), summing to 6.7 min.", "Together these used 40 vCPU-minutes.", "Its runs, timed or not, include those on the perfect crystal, but not any shared ones behind its element's energy."]}}